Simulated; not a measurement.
{"formula": "GdWO4Cl", "space_group": "C2/m", "property": "magnetic ground state among collinear orders", "method": {"name": "r²SCAN", "program": "dft", "known_error": "On compounds whose moments are Gd's in our tests, it told rightly whether a magnet has a net moment or is an antiferromagnet in 74 of 88, and gave a net moment to 14 of the 68 antiferromagnets. Its competing phases and elements may have used one too. Put on one zero, their energies agreed within 0.13 meV per atom in nine of ten, but about one magnetic run in fifty ended in another state."}, "notes": ["The moments are spins alone, and a site's is that within a sphere whose radius is about 0.4 of its atom's shortest bond.", "The values with spin–orbit coupling rest on a further run, with no atom moved and the spins started along c. All the others leave it out.", "In a wide-gap oxide of Ti, V, Nb, Ta, Mo or W, the gap in r²SCAN is typically 0 to 15% below the measured edge of absorption, by our tests."], "caution": "Some of these results are doubtful; see the notes after them.", "structure": {"cell": {"a": 10.356, "b": 7.347, "c": 6.916, "beta": 107.36}, "sites": [["Gd", "4i", 0.2227, 0, 0.1154], ["W", "4i", 0.3632, 0, 0.7338], ["O", "4i", 0.2968, 0, 0.4686], ["O", "4i", 0.4582, 0, 0.1968], ["O", "8j", 0.1987, 0.3114, 0.155], ["Cl", "4i", 0.0106, 0, 0.764]], "relaxed_in": "r²SCAN", "starting_structure": "a calculated one from the Materials Project"}, "values": {"magnetic_order": "antiferromagnetic", "kind_of_order_is_decided_in_this_method": false, "net_moment_μB_per_formula_unit": 0.0, "site_moments_μB": {"Gd": [6.88, -6.88]}, "with_spin_orbit": {"sizes_of_spin_moments_μB": {"Gd": 6.85}}, "without_it_on_the_same_k_points": {"sizes_of_spin_moments_μB": {"Gd": 6.88}}, "list_of_orders": [{"order": "spins opposed in all of the Gd–Gd pairs at 4.11 Å, none at 4.41 Å, all at 6.35 Å and none at 6.56 Å", "energy_meV_per_magnetic_atom": -0.2}, {"order": "the ground state's order (spins opposed in all of the Gd–Gd pairs at 4.11 Å, all at 4.41 Å, 1/3 at 6.35 Å and all at 6.56 Å)", "energy_meV_per_magnetic_atom": -0.1}, {"order": "spins opposed in all of the Gd–Gd pairs at 4.11 Å, none at 4.41 Å, 2/3 at 6.35 Å and all at 6.56 Å", "energy_meV_per_magnetic_atom": -0.1}, {"order": "spins opposed in all of the Gd–Gd pairs at 4.11 Å, all at 4.41 Å, none at 6.35 Å and none at 6.56 Å", "energy_meV_per_magnetic_atom": -0.1}, {"order": "parallel spins", "energy_meV_per_magnetic_atom": 0}]}, "ground_state": {"method": "r²SCAN", "program": "dft", "energy_above_hull_meV_per_atom": 0}, "notes_on_the_results": {"notes": ["By their coarse meshes of k-points, the list's energies can be several meV off.", "The lowest orders that were compared lie within 1 meV per magnetic atom of each other, so in this method the crystal would order only below about 10 K, if at all, unless other pairs of spins couple more strongly.", "The magnetic order is undecided, since the lowest states are too close to rank with confidence. One of them has a net moment of 7.0 μB per formula unit, and the values are for another. Spins are opposed in all of the Gd–Gd pairs at 4.11 Å and in all at 4.41 Å. The spins form alternating (110) layers, 2.6 to 3.3 Å apart.", "This is the lowest state found from 12 collinear starts. The list's distances and energies, per Gd, are from rougher runs with fewer k-points, on the structure relaxed from parallel spins. With the full k-points, and relaxed only where that promised a gain, this state lies 0.1 meV per Gd below parallel spins. Relaxing this order promised next to no gain, so its structure is the one to which the parallel start relaxed. The gap depends on the order: in r²SCAN and on the same k-points, another state, with a net moment of 7.0 μB per formula unit, has a gap that is 0.07 eV narrower. The list leaves out further states, from −0.1 up."]}}